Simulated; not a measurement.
{"formula": "K2PdO2", "space_group": "Immm", "property": "band gap", "method": {"name": "HSE06, without phonons or spin–orbit coupling, but for the values that name the coupling", "program": "dft", "known_error": "We have no test on such crystals, and in our tests on nine compounds of Pd, Pt or Ir without moments, none an oxide, fluoride or chloride, HSE06 missed the measured gap by 0.3 eV on average, either way."}, "notes": ["If this gap lies between the filled and the empty d levels of Pd, excitations within that shell can absorb light far below it.", "HSE06's band edges were sought on its k-mesh, at points where the ground state's bands lie at or near their edges, and where its own levels pointed to a narrower gap. So a place that symmetry doesn't fix is usually taken from those bands, and is only rough.", "Coordinates of k are in the reciprocal axes of the conventional cell."], "values": {"band_gap_eV": 3.31, "gap_type": "indirect", "valence_top_at": "zone-boundary point k = (0.5, 0, 0.5)", "conduction_bottom_at": "near k = (0.35, 0.5, 0)", "least_direct_gap_eV": 3.51, "least_direct_gap_at": "zone-boundary point k = (0.5, 0.5, 0.5)", "band_gap_with_spin_orbit_eV": 3.31}, "structure": {"cell": {"a": 3.133, "b": 6.045, "c": 8.5}, "sites": [["K", "4i", 0, 0, 0.3245], ["Pd", "2b", 0, 0.5, 0.5], ["O", "4g", 0, 0.2208, 0]], "relaxed_in": "r²SCAN", "starting_structure": "a calculated one from the Materials Project"}, "ground_state": {"method": "r²SCAN", "program": "dft", "energy_above_hull_meV_per_atom": 0, "band_gap_eV": 1.8, "magnetic_order": "none"}, "notes_on_the_results": {"notes": ["Spin–orbit coupling doesn't change the gap in r²SCAN on this structure, and so is taken not to change HSE06's."]}, "run_times": {"this_property": ["HSE06 single point with band energies (5 atoms, 135 k-points, bands at 7 k-points): 10 s on 16 vCPUs (AMD EPYC).", "r²SCAN+SOC single point with band energies (5 atoms, 135 k-points, with a search for the band edges over many further k-points): 7 s on 16 vCPUs (AMD EPYC).", "Together these used 4.5 vCPU-minutes.", "Of these, the runs added for a study of the band edges with spin–orbit coupling (methods run: r²SCAN+SOC) used 1.9 vCPU-minutes.", "A calculation may also rest on runs that weren't added for it."]}}